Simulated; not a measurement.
{"formula": "LuOBr", "space_group": "P4/nmm", "property": "orbital make-up of the electronic states", "method": {"name": "r²SCAN+rVV10, with Löwdin's projections of the states", "program": "our DFT code", "known_error": "In our tests on 61 crystals, our DFT code and VASP agreed within 0.05 eV on a centre and 1 point on a share nine times in ten, but another choice of orbitals often changes a share by 10 to 60% of itself, and typically moves a centre by 0.1 eV, or by 0.3 for an early metal's d and 0.7 for a metal's p."}, "notes": ["Our DFT code projects the states on free atoms' orbitals, made orthogonal by Löwdin's method, and our own script averages over energy, so counts and shares are approximate.", "A shell's centre is the mean energy of the middle 80% of its filled states, over all its element's atoms, and its marks are the means around their 10% and 90% points. Its count includes its share of the bonds, so a formally empty shell has one too.", "What a shell has below the lowest energy that is counted, as in the 2s bands of N, O and F, is left out, so its count can be short.", "Energies are from the valence-band top, and states are counted down to −12 eV. A shell may have gaps between its marks, so its centre is a mean and needn't be a level. Weight in a distant band can pull a mark far out, and the centre too.", "The shares of the highest filled and the lowest empty state are means over any states that are degenerate with them. Those within 0.3 eV can differ, since a flatter band nearby can outweigh that state.", "The d shell of Lu is wide enough to take in part of the neighbours' states, so its weight in the filled states can be too high.", "r²SCAN puts Lu's filled 4f levels too high, so their centre is too shallow, and their share of the highest filled states can be too high.", "These states are calculated without spin–orbit coupling, which would split Br 4p and Lu 4f.", "The remaining notes are on the crystal's structure and ground state.", "A real form can lie above another if it is made at high pressure or temperature. DFT can also misrank two forms, as r²SCAN puts rutile above anatase, and hcp Co above bcc.", "The gap in r²SCAN+rVV10 is typically 20 to 30% too narrow, by our tests."], "caution": "Some of these results are doubtful; see the notes after them.", "values": {"filled_shells": {"Lu 5d": {"electrons_per_atom": 1.3, "centre_eV": -2.67, "lower_mark_eV": -4.0, "upper_mark_eV": -0.9}, "Lu 4f": {"electrons_per_atom": 14.0, "centre_eV": -2.3, "lower_mark_eV": -2.7, "upper_mark_eV": -1.9}, "O 2p": {"electrons_per_atom": 4.9, "centre_eV": -2.33, "lower_mark_eV": -3.9, "upper_mark_eV": -0.5}, "Br 4p": {"electrons_per_atom": 5.4, "centre_eV": -1.51, "lower_mark_eV": -3.1, "upper_mark_eV": -0.5}}, "shares_within_0.3_eV_of_the_valence_band_top_percent": {"Br 4p": 53, "O 2p": 39, "Lu 4f": 5, "Lu 5d": 1, "the rest": 1}, "shares_within_0.3_eV_of_the_conduction_band_bottom_percent": {"Lu 5d": 35, "O 2p": 3, "Br 4p": 1, "the rest": 61}, "shares_of_the_highest_filled_state_percent": {"Br 4p": 76, "O 2p": 20, "Lu 4f": 2, "the rest": 2}, "shares_of_the_lowest_empty_state_percent": {"Lu 5d": 34, "O 2p": 3, "the rest": 62}}, "structure": {"origin_choice": 2, "cell": {"a": 3.743, "c": 8.298}, "sites": [["Lu", "2c", 0.25, 0.25, 0.1334], ["O", "2a", 0.75, 0.25, 0], ["Br", "2c", 0.25, 0.25, 0.67]], "relaxed_in": "r²SCAN+rVV10", "starting_structure": "a measured one from the Crystallography Open Database"}, "ground_state": {"method": "r²SCAN+rVV10", "program": "our DFT code", "energy_above_hull_meV_per_atom": 13, "magnetic_order": "none"}, "notes_on_the_results": {"notes": ["The rest of the states lies in shells that aren't named, such as most elements' outer s, or in no orbital, as between the atoms. At the conduction-band bottom it is so large that the named shells are a poor description. Most metals' empty p shells aren't projected on, so their neighbours' counts and shares take in part of that weight.", "The remaining notes are on the crystal's structure and ground state.", "The crystal lies 13 meV per atom above another structure of this formula, one from Alexandria in space group R-3m."]}, "run_times": {"this_property": ["Our DFT code, r²SCAN+rVV10 single point with density of states (6 atoms, 147 k-points, 1,575-point k-mesh for the density of states): 8 s on 16 vCPUs (AMD EPYC)."]}}